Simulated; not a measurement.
{"formula": "Ba8PtO2", "space_group": "C2/m", "property": "relaxed structure and formation energy", "method": {"name": "r²SCAN+rVV10", "program": "our DFT code", "known_error": "On crystals of molecules or chains in our tests, it missed measured formation enthalpies by 0.07 eV per atom and volumes by 3% on average. Its competing phases and elements may have used any of our builds. Put on one zero, their energies agreed within 0.13 meV per atom in nine of ten, but about one magnetic run in fifty ended in another state."}, "notes": ["The values with spin–orbit coupling rest on a further run, with no atom moved and the spins started along c. All the others leave it out. In our tests on six compounds, our DFT code and VASP differed by 0.01 eV per atom on average in the coupling's effect on the formation energy.", "The hull is built from a list of measured and predicted phases of these elements, in the same method. Most of those were relaxed by a learned potential and then loosely by DFT, which in a few left the potential's cell as it was.", "In our tests the cohesive energies of 22 transition metals missed by 0.4 eV per atom on average, and a compound carries its elements' errors in proportion.", "The states at the Fermi level are averaged over about 0.1 eV.", "A label such as Ba1 counts that element's sites, in the structure's order.", "The formation energy is relative to bcc Ba, fcc Pt and O₂ molecules.", "Our list of phases has no other structure of this formula, so none was compared.", "r²SCAN+rVV10 can give a metal moments that are too large, or that the real one lacks, and can choose the wrong order."], "caution": "Some of these results are doubtful; see the notes after them.", "structure": {"cell": {"a": 14.359, "b": 10.219, "c": 7.355, "beta": 92.36}, "sites": [["Ba", "4i", 0.1669, 0, 0.3041], ["Ba", "4i", 0.3596, 0, 0.7319], ["Ba", "8j", 0.1097, 0.1954, 0.7697], ["Pt", "2a", 0, 0, 0], ["O", "4i", 0.1948, 0, 0.6487]], "relaxed_in": "r²SCAN+rVV10", "before_relaxation": {"source": "a calculated one from the Alexandria database", "space_group": "C2/m", "cell": {"a": 15.036, "b": 10.02, "c": 7.462, "beta": 92.47}, "sites": [["Ba", "4i", 0.1612, 0, 0.2987], ["Ba", "4i", 0.3477, 0, 0.7305], ["Ba", "8j", 0.1061, 0.2025, 0.7706], ["Pt", "2a", 0, 0, 0], ["O", "4i", 0.1876, 0, 0.6442]]}}, "values": {"formation_energy_eV_per_atom": -1.199, "energy_above_hull_meV_per_atom": 27, "cohesive_energy_eV_per_atom": 3.89, "band_gap_eV": 0.0, "states_at_fermi_level_per_eV_per_atom": 0.61, "unenhanced_sommerfeld_coefficient_mJ_per_K2_per_mol_of_atoms": 1.44, "density_g_per_cm3": 4.08, "volume_Å3_per_atom": 49.01, "magnetic_order": "ferromagnetic", "kind_of_order_is_decided_in_this_method": false, "net_moment_μB_per_formula_unit": 0.5, "formation_energy_with_spin_orbit_eV_per_atom": -1.186, "band_gap_with_spin_orbit_eV": 0.0, "states_at_fermi_level_with_spin_orbit_per_eV_per_atom": 0.62, "dimensions_of_bonding": 1, "is_polar": false, "nearest_neighbours_Å": {"Ba–O": 2.42, "Ba–Pt": 3.09}, "neighbours": {"Ba1": "1 O at 2.55 Å and 1 Pt at 3.21 Å (O–Ba–Pt 141°)", "Ba2": "1 O at 2.42 Å", "Ba3": "1 O at 2.52 Å and 1 Pt at 3.09 Å (O–Ba–Pt 87°)", "Pt": "6 Ba (4 at 3.09 and 2 at 3.21 Å) [octahedron, angles 80 to 100°]", "O": "4 Ba (1 at 2.42, 2 at 2.52 and 1 at 2.55 Å) [OBa₄ tetrahedron, angles 105 to 113°]"}, "shortest_distances_of_other_pairs_Å": {"Ba–Ba": 3.99}, "lowest_mixture_of_other_formulas": [{"formula": "Ba6Pt", "space_group": "Pnma", "share_of_atoms": 0.636, "formation_energy_eV_per_atom": -0.309, "structure_is_from": "Alexandria"}, {"formula": "BaO", "space_group": "Fm-3m", "share_of_atoms": 0.364, "formation_energy_eV_per_atom": -2.831, "structure_is_from": "the Materials Project"}], "energy_above_that_mixture_meV_per_atom": 27}, "notes_on_the_results": {"notes": ["DFT reaches this structure both by itself and after a learned potential has taken the relaxation's first steps. No distortion of lower symmetry was looked for, except any that an order of spins or orbitals brings, so the crystal may be unstable against one.", "The strongest bonds, judged by their lengths, form chains, and the shortest contact between those is Ba–Ba at 4.52 Å.", "The magnetic order is undecided, since no order with opposed spins was tried.", "The Ba–Ba contact of 4.52 Å isn't counted as a bond, but is at most 5% longer than the bonds in Ba metal, so the crystal's bonding may well be three-dimensional after all."]}, "run_times": {"relaxation_and_ground_state": ["The learned potential PET-MAD, first guess at the structure, which DFT may not use (11 atoms): 15 s on 4 vCPUs (AMD EPYC).", "Our DFT code, r²SCAN+rVV10 single point, 2 runs (11 atoms, 24 k-points, spin-polarised): 52 to 69 s each on 4 vCPUs (AMD EPYC).", "Our DFT code, r²SCAN+rVV10 single point, 3 runs (11 atoms, 72 k-points, light settings): from 7 s to 24 s (spin-polarised) on 16 vCPUs (AMD EPYC), summing to 51 s.", "Our DFT code, r²SCAN+rVV10 relaxation, 5 runs (11 atoms): from 18 s (180 k-points, 2 steps) to 82 s (80 k-points, spin-polarised, 8 steps) on 16 vCPUs (AMD EPYC), summing to 3.5 min.", "Our DFT code, r²SCAN+rVV10 single point with band energies (11 atoms, 192 k-points, bands at 117 k-points, spin-polarised): 79 s on 16 vCPUs (AMD EPYC).", "Our DFT code, r²SCAN+rVV10 single point with density of states (11 atoms, 36 k-points, 288-point k-mesh for the density of states, spin-polarised): 39 s on 16 vCPUs (AMD EPYC).", "Our DFT code, r²SCAN+rVV10+SOC single point with density of states (11 atoms, 36 k-points, 288-point k-mesh for the density of states): 2.1 min on 16 vCPUs (AMD EPYC).", "Together these used 2.4 vCPU-hours."]}}